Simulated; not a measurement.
{"title": "On δ-ZnCl₂(100), HCOOH hands one HCOO to one Zn atom, and leaves with one of the surface's halogen atoms", "sort": "barrier of a ligand exchange", "process": "A model of a step in thermal atomic layer etching. Materials and reagents are varied systematically, so this pair needn't be a known or workable etch.", "equation": "Cl* + HCOOH → HCOO* + HCl", "notation": "A star marks what is bound to the surface. Each gas is the one written molecule, though some would condense or form dimers, as those of Al and Ga do strongly.", "surface": "δ-ZnCl₂(100). The reacting atom is one of the top Zn atoms, chosen for its low coordination. It starts with 4 Cl as neighbours, of which no Cl is terminal. Only paths that hand the ligand to that atom were searched.", "series": [{"series": "On chlorides, heavier halides and chlorinated surfaces, HCOOH hands one HCOO to a metal atom, and leaves with one of the surface's halogen atoms", "what_changes": "the surface", "here": "δ-ZnCl₂(100)"}, {"series": "On δ-ZnCl₂(100), HL hands one L to one Zn atom, and leaves with one of the surface's halogen atoms", "what_changes": "the ligand L", "here": "HCOO"}], "method": {"slab": "The slab was cut from the crystal, at r²SCAN+rVV10's lattice, as a stoichiometric and nonpolar one whose ending the learned potential PET-MAD chose. Both its sides were relaxed in r²SCAN+rVV10 before its lowest atoms were held. For this record DFT relaxed all but the 25 held atoms of the slab's 72 (Zn₂₄Cl₄₈), in a periodic cell of 14.26 by 14.26 Å at 64° (1.82 nm²) that is 25 Å high.", "dft": "Plane-wave PAW DFT, with a cutoff of 540 eV (around which the plane waves fade out), the Γ point alone, Gaussian smearing of 0.02 eV and a dipole correction. Each gas is one molecule in a box, at the same cutoff. Structures were converged on r²SCAN+rVV10's own forces, to 0.03 eV/Å unless a doubt says otherwise, by our optimiser, in which a learned potential only chooses the next point. Each energy is then a single point with a search for lower electronic states, magnetic ones included. The values in HSE06-D3(BJ), rev-vdW-DF2, RPBE and ωB97M-V are such single points on r²SCAN+rVV10's structures, and not those methods' own minima or saddles. RPBE has no dispersion term, so can put a state that dispersion binds, as it does a large adsorbed molecule, far too high.", "search": "Paths were searched with the potential PET-MAD (PET-MAD-S 1.6, learned from r²SCAN without spin), with D3(BJ) added. From 32 choices of reacting atoms it relaxed 216 poses with the bonds half made, tried to climb from 34 of them to saddles, and drove the bonds from 20 other starts, and found 17 paths, repeats included. The choices were of these sorts: H goes to a bridging Cl of the same Zn atom; H goes to a bridging Cl that isn't bonded to that Zn atom. 3 of the lowest paths were then tried in DFT. The record gives one that runs downhill from the gas if there is one, and otherwise the lowest, preferring those without side reactions. Each saddle has a negative curvature in DFT, and was followed down on both sides. A lower path, or another reaction altogether, may exist. Any barrier between the gas and the path's start wasn't searched for in DFT. Where a path's products lie above its saddle, it was ranked mostly by their energy in the potential. The potential also searched for deeper bound states, from about 30 starts in which the ligand had already passed. By the potential, none was deep enough for its rise to the products to exceed the path's largest.", "zero_point_terms": "They are harmonic, from the vibrations of 14 atoms at and around the reacting bonds, with all the others held.", "warnings": "The optimiser's points go through the program's interface for dynamics, which can warn of a trajectory's energy whenever the search jumps to an unrelated structure. A real change of electronic state at a given structure shows against its single point, and is then listed as a doubt."}, "known_errors": ["This sort missed our check against the temperatures at which chlorosilanes begin to exchange Cl for F on fluoride powders, which tests only an order. Over 14 cases, the path's highest point over the free reagent in r²SCAN+rVV10 put 16 of 22 like pairs (73%) in the measured order, where the mark was 75% and chance gives 50%. No other reagent or sort of surface was tested. Si(CH₃)₄, which doesn't react, lay above SiCl₄ on 5 of the 5 fluorides that have both values, where the mark was 5 of 6. No single step's measured barrier was found.", "A search with twice the effort and another seed led DFT to a highest saddle or a product over 0.1 eV lower in 8 of 28 repeated cases (by up to 1.19 eV), and to another sort of outcome in 3. On bare oxides alone, it found a lower one in 4 of 7. A finer k-mesh changed 14 cases' energies by 0.003 eV on average (0.4% of their mean size), and by at most 0.01.", "Molecules and crystals passed our check of the changes between like cases, against measured or tabulated enthalpies, which include the vibrations that these energies lack. r²SCAN+rVV10's mean errors, with their shares of the enthalpies' mean size, were 0.17 eV (5%) for 19 sublimations of halides, 0.10 eV (9%) for 13 gaseous dimers and adducts, 0.31 eV (33%) for 9 gas reactions that each exchange two to four F for Cl (half of it from InF₃ alone) and 0.33 eV (35%) for 4 reactions that form gaseous acetylacetonates. In the first two groups its values mostly lie above the enthalpies. On r²SCAN+rVV10's structures the four shares were 4, 8, 50 and 52% in HSE06-D3(BJ); 11, 10, 39 and 46% in rev-vdW-DF2; 43, 42, 41 and 53% in RPBE; 4, 5, 35 and 24% in ωB97M-V.", "Energies are electronic ones, extrapolated to no smearing, with no zero-point, thermal or entropy terms and no spin–orbit coupling. They hold for this slab and coverage, and the slab's size wasn't varied for this case."], "doubts": ["Some of these results are doubtful; see the notes after them."], "reacting_bonds": {"site_and_mechanism": "H goes to a bridging Cl of the same Zn atom", "bonds_to_form": ["O76–Zn21", "H73–Cl63"], "bonds_to_break": ["H73–O74"], "bonds_free_to_break_or_stay": ["Cl63–Zn11", "Cl63–Zn21"]}, "outcome": "One saddle was found on the path.", "values": [{"quantity": "barrier", "definition": "The energy of the saddle less that of the adsorbed complex. The path itself starts 0.18 eV above the latter, and no barrier between those two was calculated.", "eV": {"r²SCAN+rVV10": 1.09, "HSE06-D3(BJ)": 1.2, "rev-vdW-DF2": 1.09, "RPBE": 1.39, "ωB97M-V": 1.21}, "agreement": "The slab's 4 methods with dispersion span 0.12 eV, or 11% of r²SCAN+rVV10's value.", "zero_point_term_to_add_eV": {"r²SCAN+rVV10": -0.13}}, {"quantity": "saddle's energy from the gas", "definition": "The energy of the saddle less that of the reactants apart. It's negative where the saddle lies below the gas's level.", "eV": {"r²SCAN+rVV10": 0.59, "HSE06-D3(BJ)": 0.79, "rev-vdW-DF2": 0.73, "RPBE": 1.5, "ωB97M-V": 0.74}, "agreement": "The slab's 4 methods with dispersion agree on the sign, and span 0.20 eV, or 34% of r²SCAN+rVV10's value. RPBE, without dispersion, has the same sign as r²SCAN+rVV10.", "zero_point_term_to_add_eV": {"r²SCAN+rVV10": -0.09}}, {"quantity": "reverse barrier", "definition": "The energy of the saddle less that of the path's end.", "eV": {"r²SCAN+rVV10": 0.66, "HSE06-D3(BJ)": 0.74, "rev-vdW-DF2": 0.71, "RPBE": 1.04, "ωB97M-V": 0.75}, "agreement": "The slab's 4 methods with dispersion span 0.09 eV, or 14% of r²SCAN+rVV10's value.", "zero_point_term_to_add_eV": {"r²SCAN+rVV10": -0.03}}, {"quantity": "largest rise", "definition": "Each method's own largest rise from one state to a later one, between the reactants and the products, among the states that it calculated. In r²SCAN+rVV10 it's from the adsorbed complex to the saddle.", "eV": {"r²SCAN+rVV10": 1.09, "HSE06-D3(BJ)": 1.2, "rev-vdW-DF2": 1.09, "RPBE": 1.5, "ωB97M-V": 1.21}, "agreement": "The slab's 4 methods with dispersion span 0.12 eV, or 11% of r²SCAN+rVV10's value.", "zero_point_term_to_add_eV": {"r²SCAN+rVV10": -0.13}}, {"quantity": "adsorption energy", "definition": "The energy of the adsorbed complex less that of the reactants apart. It's negative where the gas binds, before it reacts. Only places near the reacting sites were searched.", "eV": {"r²SCAN+rVV10": -0.5, "HSE06-D3(BJ)": -0.42, "rev-vdW-DF2": -0.37, "RPBE": 0.11, "ωB97M-V": -0.47}, "agreement": "The slab's 4 methods with dispersion agree on the sign, and span 0.13 eV, or 26% of r²SCAN+rVV10's value. RPBE, without dispersion, has the opposite sign to r²SCAN+rVV10.", "zero_point_term_to_add_eV": {"r²SCAN+rVV10": 0.05}}, {"quantity": "reaction energy", "definition": "The energy of the products apart less that of the reactants apart. It's negative where the step releases energy. The surface after was relaxed from this path's end, and may not be in its lowest form.", "eV": {"r²SCAN+rVV10": 0.2, "HSE06-D3(BJ)": 0.33, "rev-vdW-DF2": 0.26, "RPBE": 0.49, "ωB97M-V": 0.23}, "agreement": "The slab's 4 methods with dispersion agree on the sign, and span 0.13 eV, or 65% of r²SCAN+rVV10's value. RPBE, without dispersion, has the same sign as r²SCAN+rVV10.", "zero_point_term_to_add_eV": {"r²SCAN+rVV10": -0.11}}, {"quantity": "reaction energy before anything leaves", "definition": "The energy of the path's end less that of the reactants apart.", "eV": {"r²SCAN+rVV10": -0.06, "HSE06-D3(BJ)": 0.04, "rev-vdW-DF2": 0.02, "RPBE": 0.46, "ωB97M-V": -0.01}, "agreement": "The slab's 4 methods with dispersion disagree on the sign, and span 0.10 eV. RPBE, without dispersion, has the opposite sign to r²SCAN+rVV10.", "zero_point_term_to_add_eV": {"r²SCAN+rVV10": -0.05}}, {"quantity": "desorption energy of what leaves", "definition": "The energy of the products apart less that of the path's end. It includes the surface's relaxation afterwards, and no barrier to it was searched for.", "eV": {"r²SCAN+rVV10": 0.26, "HSE06-D3(BJ)": 0.28, "rev-vdW-DF2": 0.25, "RPBE": 0.03, "ωB97M-V": 0.24}, "agreement": "The slab's 4 methods with dispersion agree on the sign, and span 0.04 eV, or 15% of r²SCAN+rVV10's value.", "zero_point_term_to_add_eV": {"r²SCAN+rVV10": -0.05}}, {"quantity": "reaction energy once the surface has settled", "definition": "The same equation's energy, with the surface after in the lowest form that a separate search found for the ligand on that atom. It was relaxed by DFT, at a cutoff of 570 eV throughout, and no path to it was calculated. This record's doubts don't cover that form.", "eV": {"r²SCAN+rVV10": 0.15, "rev-vdW-DF2": 0.22, "RPBE": 0.44, "HSE06-D3(BJ)": 0.27, "ωB97M-V": 0.19}, "agreement": "The slab's 4 methods with dispersion agree on the sign, and span 0.12 eV, or 80% of r²SCAN+rVV10's value. RPBE, without dispersion, has the same sign as r²SCAN+rVV10."}], "rate_constants": {"about": "log₁₀ of rates in s⁻¹ over one saddle at one site, by harmonic transition-state theory. Each takes its method's energies, and r²SCAN+rVV10's quantum vibrations of the atoms that the zero-point terms cover, with those under 50 cm⁻¹ raised to that. The spread is that of the methods with dispersion. It isn't the whole error, since tunnelling, other paths, anharmonic motion and the other atoms' entropy are left out. None is given where a barrier is too low for the theory, or from a molecule that the method binds by under 3kT. They haven't been checked against measurements, and aren't rates of growth or etching.", "tables": [{"of": "From the gas over the saddle. It's for a free site and an ideal gas at 1 Torr, and holds while adsorbed molecules mostly desorb again. None is given where they would mostly fill the site.", "rates": [{"celsius": 150, "log10_per_second": {"r²SCAN+rVV10": -5.2, "HSE06-D3(BJ)": -7.5, "rev-vdW-DF2": -6.8, "RPBE": -16.1, "ωB97M-V": -7.0}, "spread_in_decades": 2.3}, {"celsius": 250, "log10_per_second": {"r²SCAN+rVV10": -4.0, "HSE06-D3(BJ)": -5.9, "rev-vdW-DF2": -5.3, "RPBE": -12.8, "ωB97M-V": -5.4}, "spread_in_decades": 1.9}, {"celsius": 350, "log10_per_second": {"r²SCAN+rVV10": -3.1, "HSE06-D3(BJ)": -4.7, "rev-vdW-DF2": -4.2, "RPBE": -10.5, "ωB97M-V": -4.3}, "spread_in_decades": 1.6}]}, {"of": "From the adsorbed complex over the saddle. The molecule can desorb instead, so this doesn't rank gases by how readily they react.", "rates": [{"celsius": 150, "log10_per_second": {"r²SCAN+rVV10": 0.8, "HSE06-D3(BJ)": -0.4, "rev-vdW-DF2": 0.9, "RPBE": null, "ωB97M-V": -0.5}, "spread_in_decades": 1.4}, {"celsius": 250, "log10_per_second": {"r²SCAN+rVV10": 3.0, "HSE06-D3(BJ)": 2.0, "rev-vdW-DF2": 3.1, "RPBE": null, "ωB97M-V": 1.9}, "spread_in_decades": 1.2}, {"celsius": 350, "log10_per_second": {"r²SCAN+rVV10": 4.5, "HSE06-D3(BJ)": 3.7, "rev-vdW-DF2": 4.6, "RPBE": null, "ωB97M-V": 3.6}, "spread_in_decades": 1.0}]}, {"of": "Backwards from the path's end over the saddle. The molecule can desorb instead, so this doesn't rank gases by how readily they react.", "rates": [{"celsius": 150, "log10_per_second": {"r²SCAN+rVV10": 4.6, "HSE06-D3(BJ)": 3.6, "rev-vdW-DF2": 4.0, "RPBE": null, "ωB97M-V": 3.5}, "spread_in_decades": 1.1}, {"celsius": 250, "log10_per_second": {"r²SCAN+rVV10": 6.0, "HSE06-D3(BJ)": 5.2, "rev-vdW-DF2": 5.5, "RPBE": null, "ωB97M-V": 5.1}, "spread_in_decades": 0.9}, {"celsius": 350, "log10_per_second": {"r²SCAN+rVV10": 6.9, "HSE06-D3(BJ)": 6.2, "rev-vdW-DF2": 6.5, "RPBE": null, "ωB97M-V": 6.2}, "spread_in_decades": 0.7}]}]}, "notes": ["The potential also found a route to the products apart with no saddle, whose top it puts at +0.5 eV, so the gas may be able to leave without crossing this one."], "states": {"about": "All of these are r²SCAN+rVV10's, unless a key names another method. An atom's number is its place in the cell, and a bonded neighbour is any atom within about 1.3 times the sum of the covalent radii, which at a saddle can be a mere contact. Energies count from the surface before the step, with any arriving gas far away. An imaginary wavenumber is from DFT's curvature along a direction that the optimiser's model gave, so its size is a lower limit. Stiff vibrations are the harmonic ones above 1300 cm⁻¹, of the atoms around the reacting bonds alone. A slab's gap and edges are those of the whole thin slab at its k-points, surface states and underside included, so they aren't the material's own. Where a molecule has no bound empty level, its LUMO is a state of its box. The dipole is the whole cell's, and is positive where its positive end is on top.", "in_order": [{"state": "the surface before the step", "is": "a minimum", "lengths_Å": {"Cl63–Zn11": 2.29, "Cl63–Zn21": 2.29}, "bonded_neighbours_Å": {"Zn11": "Cl46 2.26, Cl39 2.27, Cl63 2.29, Cl59 2.29", "Zn21": "Cl45 2.27, Cl48 2.27, Cl63 2.29, Cl62 2.31", "Cl63": "Zn11 2.29, Zn21 2.29"}, "bader_charges_e": {"Zn11": 1.2, "Zn21": 1.19, "Cl63": -0.59}, "gap_eV": {"r²SCAN+rVV10": 3.82, "HSE06-D3(BJ)": 4.74}, "band_edges_from_the_vacuum_eV": {"r²SCAN+rVV10": {"highest_filled": -7.2, "lowest_empty": -3.38}, "HSE06-D3(BJ)": {"highest_filled": -7.83, "lowest_empty": -3.09}}, "dipole_e_Å": 0.49}, {"state": "the arriving gas", "is": "a molecule of CH₂O₂", "lengths_Å": {"H73–O74": 0.97}, "stiff_vibrations_per_cm": [1302, 1404, 1809, 3031, 3709], "bonded_neighbours_Å": {"H73": "O74 0.97", "O74": "H73 0.97, C75 1.34", "O76": "C75 1.20"}, "bader_charges_e": {"H73": 0.59, "O74": -1.15, "O76": -1.21}, "homo_lumo_gap_eV": {"r²SCAN+rVV10": 6.06, "HSE06-D3(BJ)": 7.47}}, {"state": "the adsorbed complex", "is": "a minimum off the path, the lowest that was found with the gas whole, which may lie at another site", "energy_eV": -0.5, "lengths_Å": {"H73–O74": 0.98, "O76–Zn21": 2.17, "H73–Cl45": 2.17}, "stiff_vibrations_per_cm": [1372, 1425, 1728, 3079, 3407], "bonded_neighbours_Å": {"Zn21": "O76 2.17, Cl63 2.33, Cl62 2.35, Cl45 2.36, Cl48 2.41", "Cl45": "Zn15 2.31, Zn21 2.36", "H73": "O74 0.98", "O74": "H73 0.98, C75 1.31", "O76": "C75 1.22, Zn21 2.17"}, "bader_charges_e": {"Zn21": 1.26, "Cl45": -0.61, "H73": 0.62, "O74": -1.18, "O76": -1.24, "sum over the atoms from the gas": 0.01}, "gap_eV": {"r²SCAN+rVV10": 3.84, "HSE06-D3(BJ)": 4.76}, "dipole_e_Å": 0.84}, {"state": "the path's start", "is": "a minimum", "energy_eV": -0.32, "lengths_Å": {"O76–Zn21": 1.96, "H73–Cl63": 1.92, "H73–O74": 1.02, "Cl63–Zn11": 2.21, "Cl63–Zn21": 4.91}}, {"state": "the saddle", "is": "a saddle", "energy_eV": 0.59, "lengths_Å": {"O76–Zn21": 1.93, "H73–Cl63": 1.39, "H73–O74": 1.47, "Cl63–Zn11": 2.53, "Cl63–Zn21": 5.21}, "angles_deg": {"Cl63–Zn21–O76": 17, "O74–H73–Cl63": 156, "Zn11–Cl63–H73": 63, "Zn21–Cl63–H73": 50}, "imaginary_wavenumber_per_cm": 265, "stiff_vibrations_per_cm": [1375, 1396, 1534, 1804, 3016], "bonded_neighbours_Å": {"Zn11": "O74 2.27, Cl59 2.28, Cl39 2.30, Cl46 2.38, Cl63 2.53", "Zn21": "O76 1.93, Cl62 2.25, Cl48 2.25, Cl45 2.26", "Cl63": "H73 1.39, Zn11 2.53", "H73": "Cl63 1.39", "O74": "C75 1.26, Zn11 2.27", "O76": "C75 1.25, Zn21 1.93"}, "bader_charges_e": {"Zn11": 1.25, "Zn21": 1.23, "Cl63": -0.47, "H73": 0.46, "O74": -1.23, "O76": -1.25}, "gap_eV": {"r²SCAN+rVV10": 3.83, "HSE06-D3(BJ)": 4.76}, "dipole_e_Å": 0.57}, {"state": "the path's end", "is": "a minimum", "energy_eV": -0.06, "lengths_Å": {"O76–Zn21": 1.93, "H73–Cl63": 1.3, "H73–O74": 1.85, "Cl63–Zn11": 4.78, "Cl63–Zn21": 6.6}, "stiff_vibrations_per_cm": [1377, 1409, 1614, 2675, 3040], "bonded_neighbours_Å": {"Zn11": "O74 1.97, Cl39 2.28, Cl59 2.28, Cl46 2.29", "Zn21": "O76 1.93, Cl45 2.25, Cl62 2.27, Cl48 2.27", "Cl63": "H73 1.30", "H73": "Cl63 1.30", "O74": "C75 1.26, Zn11 1.97", "O76": "C75 1.25, Zn21 1.93"}, "bader_charges_e": {"Zn11": 1.25, "Zn21": 1.25, "Cl63": -0.39, "H73": 0.36, "O74": -1.23, "O76": -1.28}, "gap_eV": {"r²SCAN+rVV10": 3.85, "HSE06-D3(BJ)": 4.78}, "dipole_e_Å": 0.4, "other_bonds_since_the_reactants": "Zn11–O74 formed"}, {"state": "the surface after the step", "is": "a minimum", "lengths_Å": {"O76–Zn21": 1.92}, "stiff_vibrations_per_cm": [1372, 1410, 1617, 3032], "bonded_neighbours_Å": {"Zn11": "O74 1.96, Cl39 2.28, Cl59 2.29, Cl46 2.30", "Zn21": "O76 1.92, Cl45 2.26, Cl62 2.27, Cl48 2.28", "O74": "C75 1.25, Zn11 1.96", "O76": "C75 1.26, Zn21 1.92"}, "bader_charges_e": {"Zn11": 1.25, "Zn21": 1.25, "O74": -1.22, "O76": -1.28}, "gap_eV": {"r²SCAN+rVV10": 3.85, "HSE06-D3(BJ)": 4.78}, "band_edges_from_the_vacuum_eV": {"r²SCAN+rVV10": {"highest_filled": -7.04, "lowest_empty": -3.19}, "HSE06-D3(BJ)": {"highest_filled": -7.67, "lowest_empty": -2.89}}, "dipole_e_Å": 0.66, "other_bonds_since_the_reactants": "Zn11–O74 formed"}, {"state": "the leaving gas", "is": "a molecule of HCl", "lengths_Å": {"H73–Cl63": 1.28}, "stiff_vibrations_per_cm": [2970], "bonded_neighbours_Å": {"Cl63": "H73 1.28", "H73": "Cl63 1.28"}, "bader_charges_e": {"Cl63": -0.29, "H73": 0.29}, "homo_lumo_gap_eV": {"r²SCAN+rVV10": 7.77, "HSE06-D3(BJ)": 8.29}}]}, "structures": {"about": "Positions in Å of the reacting groups and the atoms that hold them, with the vacuum along +z. The minima and saddles are r²SCAN+rVV10's. The slab is periodic in its plane, so two bonded atoms may be printed a cell apart.", "the path's start": "Zn11 12.15 7.53 14.51; Zn21 11.65 12.23 14.43; Cl39 10.93 6.09 13.21; Cl45 13.85 12.67 14.19; Cl46 12.87 9.00 12.81; Cl48 10.74 11.82 12.43; Cl59 14.11 6.91 15.59; Cl62 10.32 13.68 15.57; Cl63 10.81 7.75 16.26; H73 11.88 9.02 17.23; O74 12.43 9.79 17.61; C75 12.39 10.78 16.79; O76 11.79 10.75 15.71; H77 12.96 11.66 17.12", "the saddle": "Zn11 12.35 7.52 14.62; Zn21 11.69 12.23 14.40; Cl39 10.96 6.25 13.30; Cl45 13.88 12.72 14.12; Cl46 13.06 8.93 12.84; Cl48 10.78 11.78 12.39; Cl59 13.80 6.14 15.71; Cl62 10.36 13.62 15.57; Cl63 10.64 7.57 16.47; H73 11.76 8.38 16.61; O74 13.04 8.97 16.22; C75 12.87 10.18 15.93; O76 11.80 10.61 15.45; H77 13.72 10.86 16.11", "the path's end": "Zn11 12.40 7.72 14.47; Zn21 11.62 12.12 14.54; Cl39 10.96 6.27 13.45; Cl45 13.80 12.60 14.25; Cl46 13.09 9.04 12.73; Cl48 10.72 11.82 12.48; Cl59 14.10 6.82 15.69; Cl62 10.27 13.56 15.65; Cl63 9.47 7.04 18.18; H73 10.23 7.42 17.20; O74 11.26 8.33 15.96; C75 11.13 9.58 16.08; O76 11.79 10.38 15.37; H77 10.43 9.95 16.84"}, "notes_on_the_results": {"doubts": ["DFT also converged a saddle 0.70 eV lower, on a proposed path that it didn't follow. That may belong to only a part of the step or lead to a poorer product, or the barrier may be that much lower."]}, "run_times": ["search for a molecule's low forms with the learned potential OrbMol-v2, 2 runs (2 to 5 atoms): 9 to 11 s each on 8 vCPUs (AMD EPYC).", "search for the step's paths with the learned potential PET-MAD and D3(BJ) (77 atoms): 3,105 s on 16 vCPUs (AMD EPYC).", "r²SCAN+rVV10 relaxation, with the learned potential PET-MAD choosing the steps, 10 runs (72 to 77 atoms): 28 to 110 s each on 16 vCPUs (AMD EPYC, Intel Xeon).", "r²SCAN+rVV10 single point, with a search for lower electronic states, 13 runs (72 to 77 atoms): 44 to 144 s each on 16 vCPUs (AMD EPYC, Intel Xeon).", "r²SCAN+rVV10 relaxation of a molecule in the DFT code, with the learned potential PET-MAD choosing the steps, 3 runs (2 to 5 atoms): 12 to 17 s each on 8 vCPUs (AMD EPYC).", "r²SCAN+rVV10 single point of a molecule in the DFT code, with a search for lower electronic states, 5 runs (2 to 5 atoms): 13 to 40 s each on 8 vCPUs (AMD EPYC).", "r²SCAN+rVV10 search for saddles and their ends in the DFT code, with the learned potential PET-MAD choosing the steps (77 atoms): 3,891 s on 16 vCPUs (Intel Xeon).", "rev-vdW-DF2 single point of a molecule in the DFT code, with a search for lower electronic states, 4 runs (2 to 5 atoms): 12 to 21 s each on 8 vCPUs (AMD EPYC).", "RPBE single point of a molecule in the DFT code, with a search for lower electronic states, 4 runs (2 to 5 atoms): 8 to 13 s each on 8 vCPUs (AMD EPYC).", "HSE06-D3(BJ) single point of a molecule in the DFT code, with a search for lower electronic states, 4 runs (2 to 5 atoms): 11 to 28 s each on 8 vCPUs (AMD EPYC).", "ωB97M-V single point of a molecule in the DFT code, with a search for lower electronic states, 4 runs (2 to 5 atoms): 35 to 72 s each on 8 vCPUs (AMD EPYC).", "rev-vdW-DF2 single point, with a search for lower electronic states, 3 runs (72 to 75 atoms): 39 to 87 s each on 16 vCPUs (AMD EPYC, Intel Xeon).", "RPBE single point, with a search for lower electronic states, 3 runs (72 to 75 atoms): 20 to 32 s each on 16 vCPUs (AMD EPYC).", "HSE06-D3(BJ) single point, with a search for lower electronic states, 2 runs (72 to 75 atoms): 11 to 14 s each on one H200.", "ωB97M-V single point, with a search for lower electronic states, 3 runs (72 to 75 atoms): 25 to 44 s each on one H200.", "rev-vdW-DF2 single points on 4 structures in the DFT code, with a search for lower electronic states (77 atoms): 162 s on 16 vCPUs (AMD EPYC).", "RPBE single points on 4 structures in the DFT code, with a search for lower electronic states (77 atoms): 195 s on 16 vCPUs (Intel Xeon).", "HSE06-D3(BJ) single points on 4 structures in the DFT code, with a search for lower electronic states (77 atoms): 51 s on one H200.", "ωB97M-V single points on 4 structures in the DFT code, with a search for lower electronic states (77 atoms): 127 s on one H200.", "r²SCAN+rVV10 force constants by finite differences in the DFT code, 5 runs (72 to 77 atoms): 614 to 926 s each on 16 vCPUs (AMD EPYC, Intel Xeon).", "r²SCAN+rVV10 force constants by finite differences in the DFT code, 2 runs (2 to 5 atoms): 25 to 71 s each on 8 vCPUs (AMD EPYC).", "search for bound states with the learned potential PET-MAD and D3(BJ) (77 atoms): 222 s on 16 vCPUs (AMD EPYC).", "HSE06-D3(BJ) single point, with a search for lower electronic states (72 atoms): 16 s on one H100.", "search for low forms with the learned potential PET-MAD and D3(BJ) (75 atoms): 908 s on 16 vCPUs (AMD EPYC).", "r²SCAN+rVV10 relaxation of a molecule in the DFT code, with the learned potential OrbMol-v2 choosing the steps, 2 runs (2 to 5 atoms): 13 to 16 s each on 16 vCPUs (AMD EPYC)."]}